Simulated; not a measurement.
{"formula": "CuGaS2", "space_group": "I-42d", "property": "a calculation that gave no result", "of": "the optical frequencies, with the atoms that move in each", "method": {"name": "lattice dynamics at Γ, starting from the crystal as relaxed in MS2", "program": "VASP 6.6.1", "in_general": "The harmonic frequencies at the zone centre of the primitive cell are calculated in the ground state's own method and magnetic order, for a metal or an insulator. They leave out the longitudinal shift, anharmonicity and the rest of the zone, so they can't show that a crystal is stable. Against 15 or more crystals' measurements, r²SCAN's and HSE06's highest frequency was typically 2 or 3% off, more if soft. Our DFT code gives the force constants, or VASP the forces on displaced atoms, from which our own scripts take them. The scripts impose the crystal's symmetry and the acoustic sum rule, and find the modes."}, "notes": ["Its times may leave out other runs that it had begun."], "structure": {"cell": {"a": 5.323, "c": 10.527}, "sites": [["Cu", "4a", 0, 0, 0], ["Ga", "4b", 0, 0, 0.5], ["S", "8d", 0.2502, 0.25, 0.125]], "relaxed_in": "MS2", "starting_structure": "a measured one from the Crystallography Open Database"}, "notes_on_the_results": {"notes": ["VASP's forces in the displaced cells contradict one another, since two force constants that have to be equal differ by 0.72 eV/Å²."]}, "run_times": {"this_calculation": ["VASP, MS2 forces in one displaced cell for Γ phonons, 7 runs (8 atoms, 147 k-points): 1.9 to 3.6 min each on 16 vCPUs, summing to 19 min."]}}